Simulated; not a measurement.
{"material": "amorphous Y₀.₉Ti₀.₁O₁.₅₅ on 4H-SiC", "family": "amorphous insulators on GaN and silicon carbide", "design": {"channel": "4H-SiC", "host": "Y", "guest": "Ti", "share": 0.1, "nitrogen": 0}, "what": "one periodic stack of partly crystallised Y₀.₉Ti₀.₁O₁.₅₅ and 4H-SiC(0001), with two interfaces", "formula": "Ti4Y32C120H24O68Si120", "method": "Quenched from the melt with the learned potential PET-MAD, and partly relaxed in r²SCAN with the channel's inner planes held. The barriers use this stack's line-up, HSE06 edges for the channel, and dielectric-dependent PBE0 edges for the vibrating glass. The channel is two mirrored halves, whose backs are capped with hydrogen and face each other across a gap.", "check_against_measurements": {"summary": "Barriers for holes were compared with 18 photoemission values from three groups, mostly of simple oxides on GaN. A change of insulator within one group's values was 0.63 eV off, against 1.03 eV for predicting no change, but among the metal oxides alone it was hardly better than predicting no change. Barriers for electrons failed the same check (1.6 eV off, no better than no change), and oxynitrides, the interface's own dipole and the other properties are unchecked.", "properties": {"barrier for holes": {"bar": "missed, with an error in a change of 0.63 eV, where 0.5 was allowed and predicting no change gives 1.03", "least_change_taken_as_resolved": "0.65 eV"}}, "failed": {"barrier for electrons": "an error in a change of 1.63 eV, against a bar of 0.50 and 1.60 for predicting no change"}}, "known_limit": "Against 12 measured cases on GaN and SiC, ten of this method's conduction edges were within about 0.8 eV, as often high as low. MgO's was about 3 eV too low, and that of an oxide of Al and Ti 1.5 eV too high. So a change in the barrier for electrons between insulators was no better than predicting none.", "caveats": ["By our own rule, a cell is partly crystallised if its cations' strongest Bragg peak is over half a perfect crystal's. Glassy ones have 0.15 to 0.4 of it, and some lie between.", "The hybrid's gaps of these glasses can miss those of real films by about 2 eV either way. Silica's is 9.9 eV against a measured 8.9 (Afanas'ev and Stesmans, 2000), and MgO's barriers on GaN are 2.3 eV for holes and 0.1 for electrons, against a measured 1.2 and 2.8 (Supardan and colleagues, 2019)."], "caution": "Some of these results are doubtful; see the notes after them.", "quench_ps": 13.8, "partly_crystallised": true, "strongest_bragg_peak_of_the_cations": 0.54, "barriers_ev": {"electrons": -0.182, "holes": 2.789}, "r2scan_gap_at_one_k_point_ev": 1.733, "largest_force_left_ev_angstrom": 0.047, "structure_from_learned_potential": {"lattice_angstrom": [[9.228, 5.328, 0.0], [-9.228, 5.328, 0.0], [0.0, 0.0, 44.785]], "sites_fractional": [["Si", 0.9967, 0.4997, 0.6104], ["Si", 0.1673, 0.8321, 0.6132], ["Si", 0.0035, 0.0047, 0.6112], ["Si", 0.1676, 0.336, 0.6117], ["Si", 0.3317, 0.6675, 0.6112], ["Si", 0.3327, 0.1724, 0.6128], ["Si", 0.5048, 0.5078, 0.6122], ["Si", 0.6686, 0.8371, 0.6135], ["Si", 0.4994, 0.0074, 0.613], ["Si", 0.6662, 0.3422, 0.6126], ["Si", 0.8364, 0.6748, 0.6117], ["Si", 0.8342, 0.1676, 0.6125], ["C", 0.1655, 0.6669, 0.5976], ["C", 0.3319, 0.0026, 0.599], ["C", 0.1678, 0.171, 0.5974], ["C", 0.3351, 0.5027, 0.5981], ["C", 0.5004, 0.8382, 0.5992], ["C", 0.5002, 0.3382, 0.5982], ["C", 0.669, 0.6726, 0.5978], ["C", 0.834, 0.0022, 0.5983], ["C", 0.6681, 0.1727, 0.5993], ["C", 0.8326, 0.5049, 0.5976], ["C", 0.0043, 0.8376, 0.5979], ["C", 0.9996, 0.3336, 0.5977], ["Si", 0.1665, 0.667, 0.5556], ["Si", 0.3328, 0.0002, 0.5563], ["Si", 0.167, 0.1674, 0.5556], ["Si", 0.3337, 0.5002, 0.5558], ["Si", 0.5002, 0.8344, 0.5563], ["Si", 0.5, 0.3342, 0.556], ["Si", 0.667, 0.6678, 0.5558], ["Si", 0.8331, 0.0001, 0.556], ["Si", 0.6668, 0.1677, 0.5563], ["Si", 0.8327, 0.5007, 0.5556], ["Si", 0.001, 0.834, 0.5558], ["Si", 0.9998, 0.3328, 0.5556], ["C", 0.1667, 0.5, 0.5418], ["C", 0.3333, 0.8333, 0.5418], ["C", 0.1667, 1.0, 0.5418], ["C", 0.3333, 0.3333, 0.5418], ["C", 0.5, 0.6667, 0.5418], ["C", 0.5, 0.1667, 0.5418], ["C", 0.6667, 0.5, 0.5418], ["C", 0.8333, 0.8333, 0.5418], ["C", 0.6667, 1.0, 0.5418], ["C", 0.8333, 0.3333, 0.5418], ["C", 0.0, 0.6667, 0.5418], ["C", 0.0, 0.1667, 0.5418], ["Si", 0.1667, 0.5, 0.4995], ["Si", 0.3333, 0.8333, 0.4995], ["Si", 0.1667, 1.0, 0.4995], ["Si", 0.3333, 0.3333, 0.4995], ["Si", 0.5, 0.6667, 0.4995], ["Si", 0.5, 0.1667, 0.4995], ["Si", 0.6667, 0.5, 0.4995], ["Si", 0.8333, 0.8333, 0.4995], ["Si", 0.6667, 1.0, 0.4995], ["Si", 0.8333, 0.3333, 0.4995], ["Si", 0.0, 0.6667, 0.4995], ["Si", 0.0, 0.1667, 0.4995], ["C", 0.1667, 0.6667, 0.4854], ["C", 0.3333, 0.0, 0.4854], ["C", 0.1667, 0.1667, 0.4854], ["C", 0.3333, 0.5, 0.4854], ["C", 0.5, 0.8333, 0.4854], ["C", 0.5, 0.3333, 0.4854], ["C", 0.6667, 0.6667, 0.4854], ["C", 0.8333, 0.0, 0.4854], ["C", 0.6667, 0.1667, 0.4854], ["C", 0.8333, 0.5, 0.4854], ["C", 0.0, 0.8333, 0.4854], ["C", 0.0, 0.3333, 0.4854], ["Si", 0.1667, 0.6667, 0.4432], ["Si", 0.3333, 0.0, 0.4432], ["Si", 0.1667, 0.1667, 0.4432], ["Si", 0.3333, 0.5, 0.4432], ["Si", 0.5, 0.8333, 0.4432], ["Si", 0.5, 0.3333, 0.4432], ["Si", 0.6667, 0.6667, 0.4432], ["Si", 0.8333, 0.0, 0.4432], ["Si", 0.6667, 0.1667, 0.4432], ["Si", 0.8333, 0.5, 0.4432], ["Si", 0.0, 0.8333, 0.4432], ["Si", 0.0, 0.3333, 0.4432], ["C", 1.0, 0.5, 0.4293], ["C", 0.1667, 0.8333, 0.4293], ["C", 0.0, 0.0, 0.4293], ["C", 0.1667, 0.3333, 0.4293], ["C", 0.3333, 0.6667, 0.4293], ["C", 0.3333, 0.1667, 0.4293], ["C", 0.5, 0.5, 0.4293], ["C", 0.6667, 0.8333, 0.4293], ["C", 0.5, 1.0, 0.4293], ["C", 0.6667, 0.3333, 0.4293], ["C", 0.8333, 0.6667, 0.4293], ["C", 0.8333, 0.1667, 0.4293], ["Si", 1.0, 0.5, 0.387], ["Si", 0.1667, 0.8333, 0.387], ["Si", 0.0, 0.0, 0.387], ["Si", 0.1667, 0.3333, 0.387], ["Si", 0.3333, 0.6667, 0.387], ["Si", 0.3333, 0.1667, 0.387], ["Si", 0.5, 0.5, 0.387], ["Si", 0.6667, 0.8333, 0.387], ["Si", 0.5, 1.0, 0.387], ["Si", 0.6667, 0.3333, 0.387], ["Si", 0.8333, 0.6667, 0.387], ["Si", 0.8333, 0.1667, 0.387], ["C", 0.1667, 0.6667, 0.3729], ["C", 0.3333, 0.0, 0.3729], ["C", 0.1667, 0.1667, 0.3729], ["C", 0.3333, 0.5, 0.3729], ["C", 0.5, 0.8333, 0.3729], ["C", 0.5, 0.3333, 0.3729], ["C", 0.6667, 0.6667, 0.3729], ["C", 0.8333, 0.0, 0.3729], ["C", 0.6667, 0.1667, 0.3729], ["C", 0.8333, 0.5, 0.3729], ["C", 0.0, 0.8333, 0.3729], ["C", 0.0, 0.3333, 0.3729], ["H", 0.1667, 0.6667, 0.349], ["H", 0.3333, 0.0, 0.349], ["H", 0.1667, 0.1667, 0.349], ["H", 0.3333, 0.5, 0.349], ["H", 0.5, 0.8333, 0.349], ["H", 0.5, 0.3333, 0.349], ["H", 0.6667, 0.6667, 0.349], ["H", 0.8333, 0.0, 0.349], ["H", 0.6667, 0.1667, 0.349], ["H", 0.8333, 0.5, 0.349], ["H", 0.0, 0.8333, 0.349], ["H", 0.0, 0.3333, 0.349], ["Si", 0.9989, 0.5, 0.9987], ["Si", 0.168, 0.8323, 0.0005], ["Si", 0.0034, 0.9977, 0.9997], ["Si", 0.1595, 0.3292, 0.0], ["Si", 0.335, 0.6627, 0.9991], ["Si", 0.335, 0.1759, 0.0006], ["Si", 0.5055, 0.5038, 0.9994], ["Si", 0.6644, 0.8331, 0.9989], ["Si", 0.4939, 0.0001, 0.9992], ["Si", 0.6619, 0.3326, 0.001], ["Si", 0.8354, 0.6667, 1.0], ["Si", 0.8279, 0.166, 0.9986], ["C", 0.1674, 0.6644, 0.0134], ["C", 0.3312, 0.0036, 0.0139], ["C", 0.1642, 0.1665, 0.0145], ["C", 0.3324, 0.4959, 0.0132], ["C", 0.498, 0.8334, 0.0133], ["C", 0.5004, 0.3377, 0.0151], ["C", 0.6685, 0.6696, 0.0139], ["C", 0.8341, 0.0008, 0.0123], ["C", 0.6632, 0.1646, 0.0137], ["C", 0.8334, 0.4992, 0.0139], ["C", 0.0015, 0.8326, 0.0142], ["C", 0.995, 0.3323, 0.0133], ["Si", 0.1667, 0.666, 0.0558], ["Si", 0.3331, 0.0008, 0.056], ["Si", 0.1661, 0.1666, 0.0563], ["Si", 0.3333, 0.4992, 0.0557], ["Si", 0.4996, 0.8333, 0.0557], ["Si", 0.5, 0.3344, 0.0566], ["Si", 0.6668, 0.6671, 0.056], ["Si", 0.8335, 0.0002, 0.0554], ["Si", 0.6662, 0.166, 0.0559], ["Si", 0.8337, 0.4999, 0.056], ["Si", 0.0003, 0.8334, 0.0562], ["Si", 0.9988, 0.3331, 0.0558], ["C", 0.1667, 0.5, 0.0702], ["C", 0.3333, 0.8333, 0.0702], ["C", 0.1667, 1.0, 0.0702], ["C", 0.3333, 0.3333, 0.0702], ["C", 0.5, 0.6667, 0.0702], ["C", 0.5, 0.1667, 0.0702], ["C", 0.6667, 0.5, 0.0702], ["C", 0.8333, 0.8333, 0.0702], ["C", 0.6667, 1.0, 0.0702], ["C", 0.8333, 0.3333, 0.0702], ["C", 0.0, 0.6667, 0.0702], ["C", 0.0, 0.1667, 0.0702], ["Si", 0.1667, 0.5, 0.1124], ["Si", 0.3333, 0.8333, 0.1124], ["Si", 0.1667, 1.0, 0.1124], ["Si", 0.3333, 0.3333, 0.1124], ["Si", 0.5, 0.6667, 0.1124], ["Si", 0.5, 0.1667, 0.1124], ["Si", 0.6667, 0.5, 0.1124], ["Si", 0.8333, 0.8333, 0.1124], ["Si", 0.6667, 1.0, 0.1124], ["Si", 0.8333, 0.3333, 0.1124], ["Si", 0.0, 0.6667, 0.1124], ["Si", 0.0, 0.1667, 0.1124], ["C", 0.1667, 0.6667, 0.1265], ["C", 0.3333, 0.0, 0.1265], ["C", 0.1667, 0.1667, 0.1265], ["C", 0.3333, 0.5, 0.1265], ["C", 0.5, 0.8333, 0.1265], ["C", 0.5, 0.3333, 0.1265], ["C", 0.6667, 0.6667, 0.1265], ["C", 0.8333, 0.0, 0.1265], ["C", 0.6667, 0.1667, 0.1265], ["C", 0.8333, 0.5, 0.1265], ["C", 0.0, 0.8333, 0.1265], ["C", 0.0, 0.3333, 0.1265], ["Si", 0.1667, 0.6667, 0.1687], ["Si", 0.3333, 0.0, 0.1687], ["Si", 0.1667, 0.1667, 0.1687], ["Si", 0.3333, 0.5, 0.1687], ["Si", 0.5, 0.8333, 0.1687], ["Si", 0.5, 0.3333, 0.1687], ["Si", 0.6667, 0.6667, 0.1687], ["Si", 0.8333, 0.0, 0.1687], ["Si", 0.6667, 0.1667, 0.1687], ["Si", 0.8333, 0.5, 0.1687], ["Si", 0.0, 0.8333, 0.1687], ["Si", 0.0, 0.3333, 0.1687], ["C", 1.0, 0.5, 0.1826], ["C", 0.1667, 0.8333, 0.1826], ["C", 0.0, 0.0, 0.1826], ["C", 0.1667, 0.3333, 0.1826], ["C", 0.3333, 0.6667, 0.1826], ["C", 0.3333, 0.1667, 0.1826], ["C", 0.5, 0.5, 0.1826], ["C", 0.6667, 0.8333, 0.1826], ["C", 0.5, 1.0, 0.1826], ["C", 0.6667, 0.3333, 0.1826], ["C", 0.8333, 0.6667, 0.1826], ["C", 0.8333, 0.1667, 0.1826], ["Si", 1.0, 0.5, 0.2249], ["Si", 0.1667, 0.8333, 0.2249], ["Si", 0.0, 0.0, 0.2249], ["Si", 0.1667, 0.3333, 0.2249], ["Si", 0.3333, 0.6667, 0.2249], ["Si", 0.3333, 0.1667, 0.2249], ["Si", 0.5, 0.5, 0.2249], ["Si", 0.6667, 0.8333, 0.2249], ["Si", 0.5, 1.0, 0.2249], ["Si", 0.6667, 0.3333, 0.2249], ["Si", 0.8333, 0.6667, 0.2249], ["Si", 0.8333, 0.1667, 0.2249], ["C", 0.1667, 0.6667, 0.239], ["C", 0.3333, 0.0, 0.239], ["C", 0.1667, 0.1667, 0.239], ["C", 0.3333, 0.5, 0.239], ["C", 0.5, 0.8333, 0.239], ["C", 0.5, 0.3333, 0.239], ["C", 0.6667, 0.6667, 0.239], ["C", 0.8333, 0.0, 0.239], ["C", 0.6667, 0.1667, 0.239], ["C", 0.8333, 0.5, 0.239], ["C", 0.0, 0.8333, 0.239], ["C", 0.0, 0.3333, 0.239], ["H", 0.1667, 0.6667, 0.2629], ["H", 0.3333, 0.0, 0.2629], ["H", 0.1667, 0.1667, 0.2629], ["H", 0.3333, 0.5, 0.2629], ["H", 0.5, 0.8333, 0.2629], ["H", 0.5, 0.3333, 0.2629], ["H", 0.6667, 0.6667, 0.2629], ["H", 0.8333, 0.0, 0.2629], ["H", 0.6667, 0.1667, 0.2629], ["H", 0.8333, 0.5, 0.2629], ["H", 0.0, 0.8333, 0.2629], ["H", 0.0, 0.3333, 0.2629], ["O", 0.928, 0.9709, 0.7087], ["O", 0.6982, 0.1733, 0.9036], ["Y", 0.5534, 0.9147, 0.8106], ["Y", 0.803, 0.8961, 0.7496], ["O", 0.4563, 0.9458, 0.7139], ["Y", 0.9403, 0.6365, 0.8679], ["O", 0.3375, 0.1985, 0.9645], ["O", 0.7439, 0.4275, 0.7688], ["O", 0.5427, 0.5088, 0.8016], ["O", 0.1186, 0.7897, 0.9009], ["O", 0.8066, 0.9432, 0.8087], ["Y", 0.4266, 0.1356, 0.6861], ["O", 0.3796, 0.5183, 0.7561], ["O", 0.8388, 0.167, 0.6498], ["Y", 0.161, 0.0873, 0.7446], ["O", 0.8203, 0.1659, 0.961], ["O", 0.6654, 0.8398, 0.6499], ["O", 0.668, 0.3583, 0.6497], ["O", 0.3786, 0.6957, 0.7983], ["O", 0.6146, 0.9213, 0.7604], ["Y", 0.5716, 0.1129, 0.7502], ["Y", 0.706, 0.6825, 0.9324], ["O", 0.0003, 0.5004, 0.9613], ["Y", 0.3724, 0.7601, 0.7481], ["Y", 0.2335, 0.019, 0.936], ["O", 0.4909, 0.3909, 0.703], ["O", 0.9543, 0.6367, 0.8092], ["O", 0.2124, 0.9963, 0.7068], ["Y", 0.2088, 0.1421, 0.8656], ["O", 0.1259, 0.6048, 0.757], ["Y", 0.3263, 0.4184, 0.9342], ["O", 0.4399, 0.989, 0.844], ["O", 0.5172, 0.5229, 0.6488], ["O", 0.4819, 0.9984, 0.9628], ["O", 0.8412, 0.6889, 0.648], ["Y", 0.3412, 0.4468, 0.6817], ["Y", 0.1265, 0.3892, 0.7441], ["O", 0.984, 0.4877, 0.6467], ["O", 0.2358, 0.5222, 0.9036], ["O", 0.6302, 0.1815, 0.8045], ["Y", 0.0092, 0.1642, 0.6805], ["O", 0.3834, 0.9373, 0.7799], ["Y", 0.5781, 0.517, 0.8502], ["Ti", 0.7714, 0.3774, 0.8072], ["O", 0.0132, 0.3799, 0.7016], ["O", 0.7238, 0.6524, 0.7318], ["Y", 0.0195, 0.8597, 0.6799], ["Y", 0.9716, 0.1229, 0.9338], ["Y", 0.1898, 0.6691, 0.9333], ["Y", 0.9936, 0.1811, 0.8077], ["Y", 0.5682, 0.1912, 0.8681], ["O", 0.4093, 0.1988, 0.76], ["Y", 0.4957, 0.8402, 0.6749], ["Y", 0.5993, 0.9618, 0.9296], ["Y", 0.785, 0.9136, 0.8624], ["O", 0.3529, 0.063, 0.8928], ["Y", 0.1305, 0.5873, 0.8087], ["O", 0.0211, 0.9978, 0.9626], ["Y", 0.8135, 0.3183, 0.6776], ["O", 0.6603, 0.8323, 0.9622], ["O", 0.3322, 0.6369, 0.7045], ["O", 0.3362, 0.6471, 0.9626], ["O", 0.8147, 0.7319, 0.8528], ["O", 0.1678, 0.3349, 0.6485], ["O", 0.9291, 0.3599, 0.812], ["O", 0.8405, 0.6681, 0.964], ["O", 0.4972, 0.0168, 0.6501], ["O", 0.5111, 0.5859, 0.8966], ["Ti", 0.2787, 0.8703, 0.8718], ["O", 0.73, 0.419, 0.8456], ["O", 0.9821, 0.1546, 0.7588], ["O", 0.1623, 0.8134, 0.6501], ["O", 0.7891, 0.9252, 0.9107], ["O", 0.1932, 0.2705, 0.7133], ["O", 0.6483, 0.3292, 0.9651], ["O", 0.1754, 0.8293, 0.9639], ["O", 0.1405, 0.3164, 0.9633], ["O", 0.0108, 0.011, 0.6477], ["O", 0.5192, 0.5171, 0.9624], ["O", 0.1837, 0.1903, 0.9117], ["Y", 0.6937, 0.548, 0.6821], ["Y", 0.3641, 0.0987, 0.8061], ["O", 0.7883, 0.5351, 0.9043], ["O", 0.3339, 0.1825, 0.6487], ["O", 0.1968, 0.6814, 0.8544], ["O", 0.554, 0.8005, 0.8536], ["Y", 0.5437, 0.442, 0.7512], ["Ti", 0.3861, 0.6402, 0.8767], ["Ti", 0.3765, 0.5235, 0.7987], ["O", 0.3236, 0.661, 0.6481], ["O", 0.3941, 0.8154, 0.9], ["O", 0.9956, 0.1119, 0.8552], ["O", 0.9844, 0.857, 0.7637], ["Y", 0.7982, 0.371, 0.9338], ["O", 0.1558, 0.9203, 0.8466], ["O", 0.1787, 0.4016, 0.7963], ["O", 0.4284, 0.2705, 0.8471], ["Y", 0.9782, 0.8604, 0.8126], ["Y", 0.9258, 0.6347, 0.7503], ["Y", 0.1327, 0.6153, 0.6804], ["O", 0.1544, 0.0954, 0.8018], ["O", 0.6477, 0.2478, 0.7106], ["O", 0.9439, 0.6294, 0.7006], ["O", 0.3627, 0.517, 0.8446]]}, "structure_after_r2scan": {"lattice_angstrom": [[9.228, 5.328, 0.0], [-9.228, 5.328, 0.0], [0.0, 0.0, 44.785]], "sites_fractional": [["Si", 0.9964, 0.4973, 0.6103], ["Si", 0.1669, 0.8295, 0.613], ["Si", 0.0031, 0.0013, 0.6111], ["Si", 0.1652, 0.3326, 0.6117], ["Si", 0.3304, 0.6652, 0.6109], ["Si", 0.3325, 0.171, 0.6132], ["Si", 0.5041, 0.5055, 0.6121], ["Si", 0.6691, 0.8348, 0.6132], ["Si", 0.4987, 0.0037, 0.6131], ["Si", 0.6661, 0.3396, 0.6126], ["Si", 0.8357, 0.6716, 0.6113], ["Si", 0.8336, 0.1654, 0.6123], ["C", 0.1648, 0.6647, 0.5974], ["C", 0.3319, 0.0013, 0.5993], ["C", 0.1674, 0.1685, 0.5976], ["C", 0.334, 0.5, 0.5983], ["C", 0.5001, 0.8357, 0.5991], ["C", 0.4999, 0.3361, 0.5984], ["C", 0.6684, 0.67, 0.5977], ["C", 0.8342, 0.0003, 0.5983], ["C", 0.6672, 0.17, 0.5995], ["C", 0.8323, 0.5024, 0.5976], ["C", 0.0035, 0.835, 0.5979], ["C", 0.9987, 0.3316, 0.5976], ["Si", 0.1662, 0.6665, 0.5555], ["Si", 0.3327, 0.0001, 0.5564], ["Si", 0.167, 0.167, 0.5557], ["Si", 0.3334, 0.4996, 0.5558], ["Si", 0.5002, 0.8339, 0.5563], ["Si", 0.5, 0.3338, 0.5561], ["Si", 0.6669, 0.6673, 0.5558], ["Si", 0.8333, 0.9999, 0.556], ["Si", 0.6667, 0.1673, 0.5564], ["Si", 0.8326, 0.5003, 0.5556], ["Si", 0.001, 0.8336, 0.5558], ["Si", 0.9997, 0.3325, 0.5556], ["C", 0.1667, 0.5, 0.5418], ["C", 0.3333, 0.8333, 0.5418], ["C", 0.1667, 1.0, 0.5418], ["C", 0.3333, 0.3333, 0.5418], ["C", 0.5, 0.6667, 0.5418], ["C", 0.5, 0.1667, 0.5418], ["C", 0.6667, 0.5, 0.5418], ["C", 0.8333, 0.8333, 0.5418], ["C", 0.6667, 1.0, 0.5418], ["C", 0.8333, 0.3333, 0.5418], ["C", 0.0, 0.6667, 0.5418], ["C", 0.0, 0.1667, 0.5418], ["Si", 0.1667, 0.5, 0.4995], ["Si", 0.3333, 0.8333, 0.4995], ["Si", 0.1667, 1.0, 0.4995], ["Si", 0.3333, 0.3333, 0.4995], ["Si", 0.5, 0.6667, 0.4995], ["Si", 0.5, 0.1667, 0.4995], ["Si", 0.6667, 0.5, 0.4995], ["Si", 0.8333, 0.8333, 0.4995], ["Si", 0.6667, 1.0, 0.4995], ["Si", 0.8333, 0.3333, 0.4995], ["Si", 0.0, 0.6667, 0.4995], ["Si", 0.0, 0.1667, 0.4995], ["C", 0.1667, 0.6667, 0.4854], ["C", 0.3333, 0.0, 0.4854], ["C", 0.1667, 0.1667, 0.4854], ["C", 0.3333, 0.5, 0.4854], ["C", 0.5, 0.8333, 0.4854], ["C", 0.5, 0.3333, 0.4854], ["C", 0.6667, 0.6667, 0.4854], ["C", 0.8333, 0.0, 0.4854], ["C", 0.6667, 0.1667, 0.4854], ["C", 0.8333, 0.5, 0.4854], ["C", 0.0, 0.8333, 0.4854], ["C", 0.0, 0.3333, 0.4854], ["Si", 0.1667, 0.6667, 0.4432], ["Si", 0.3333, 0.0, 0.4432], ["Si", 0.1667, 0.1667, 0.4432], ["Si", 0.3333, 0.5, 0.4432], ["Si", 0.5, 0.8333, 0.4432], ["Si", 0.5, 0.3333, 0.4432], ["Si", 0.6667, 0.6667, 0.4432], ["Si", 0.8333, 0.0, 0.4432], ["Si", 0.6667, 0.1667, 0.4432], ["Si", 0.8333, 0.5, 0.4432], ["Si", 0.0, 0.8333, 0.4432], ["Si", 0.0, 0.3333, 0.4432], ["C", 1.0, 0.5, 0.4293], ["C", 0.1667, 0.8333, 0.4293], ["C", 0.0, 0.0, 0.4293], ["C", 0.1667, 0.3333, 0.4293], ["C", 0.3333, 0.6667, 0.4293], ["C", 0.3333, 0.1667, 0.4293], ["C", 0.5, 0.5, 0.4293], ["C", 0.6667, 0.8333, 0.4293], ["C", 0.5, 1.0, 0.4293], ["C", 0.6667, 0.3333, 0.4293], ["C", 0.8333, 0.6667, 0.4293], ["C", 0.8333, 0.1667, 0.4293], ["Si", 1.0, 0.5, 0.387], ["Si", 0.1667, 0.8333, 0.387], ["Si", 0.0, 0.0, 0.387], ["Si", 0.1667, 0.3333, 0.387], ["Si", 0.3333, 0.6667, 0.387], ["Si", 0.3333, 0.1667, 0.387], ["Si", 0.5, 0.5, 0.387], ["Si", 0.6667, 0.8333, 0.387], ["Si", 0.5, 1.0, 0.387], ["Si", 0.6667, 0.3333, 0.387], ["Si", 0.8333, 0.6667, 0.387], ["Si", 0.8333, 0.1667, 0.387], ["C", 0.1667, 0.6667, 0.3729], ["C", 0.3333, 0.0, 0.3729], ["C", 0.1667, 0.1667, 0.3729], ["C", 0.3333, 0.5, 0.3729], ["C", 0.5, 0.8333, 0.3729], ["C", 0.5, 0.3333, 0.3729], ["C", 0.6667, 0.6667, 0.3729], ["C", 0.8333, 0.0, 0.3729], ["C", 0.6667, 0.1667, 0.3729], ["C", 0.8333, 0.5, 0.3729], ["C", 0.0, 0.8333, 0.3729], ["C", 0.0, 0.3333, 0.3729], ["H", 0.1667, 0.6667, 0.349], ["H", 0.3333, 0.0, 0.349], ["H", 0.1667, 0.1667, 0.349], ["H", 0.3333, 0.5, 0.349], ["H", 0.5, 0.8333, 0.349], ["H", 0.5, 0.3333, 0.349], ["H", 0.6667, 0.6667, 0.349], ["H", 0.8333, 0.0, 0.349], ["H", 0.6667, 0.1667, 0.349], ["H", 0.8333, 0.5, 0.349], ["H", 0.0, 0.8333, 0.349], ["H", 0.0, 0.3333, 0.349], ["Si", 0.9983, 0.4968, 0.9993], ["Si", 0.1665, 0.828, 0.0003], ["Si", 0.0046, 0.9953, 0.0003], ["Si", 0.1599, 0.3276, 0.9998], ["Si", 0.3361, 0.6638, 0.9993], ["Si", 0.3354, 0.1744, 0.0005], ["Si", 0.504, 0.5014, 0.9998], ["Si", 0.6655, 0.8307, 0.9996], ["Si", 0.495, 0.9993, 0.9989], ["Si", 0.6629, 0.3317, 0.0007], ["Si", 0.8355, 0.6647, 0.0002], ["Si", 0.8293, 0.1631, 0.9991], ["C", 0.1673, 0.6623, 0.0135], ["C", 0.3309, 0.0013, 0.0132], ["C", 0.1653, 0.1656, 0.0144], ["C", 0.3321, 0.4954, 0.0129], ["C", 0.4996, 0.8335, 0.0133], ["C", 0.5008, 0.3356, 0.0149], ["C", 0.6682, 0.6669, 0.0141], ["C", 0.8351, 0.9983, 0.0125], ["C", 0.664, 0.1636, 0.0134], ["C", 0.8333, 0.4975, 0.0139], ["C", 0.0015, 0.8299, 0.0144], ["C", 0.9958, 0.3301, 0.0134], ["Si", 0.1666, 0.6655, 0.0559], ["Si", 0.3329, 0.0004, 0.0558], ["Si", 0.1664, 0.1665, 0.0563], ["Si", 0.333, 0.4989, 0.0557], ["Si", 0.4999, 0.8335, 0.0557], ["Si", 0.5, 0.334, 0.0565], ["Si", 0.6668, 0.6666, 0.0561], ["Si", 0.8337, 0.9998, 0.0556], ["Si", 0.6662, 0.1658, 0.0558], ["Si", 0.8335, 0.4995, 0.0561], ["Si", 0.0003, 0.8328, 0.0563], ["Si", 0.9989, 0.3327, 0.0559], ["C", 0.1667, 0.5, 0.0702], ["C", 0.3333, 0.8333, 0.0702], ["C", 0.1667, 1.0, 0.0702], ["C", 0.3333, 0.3333, 0.0702], ["C", 0.5, 0.6667, 0.0702], ["C", 0.5, 0.1667, 0.0702], ["C", 0.6667, 0.5, 0.0702], ["C", 0.8333, 0.8333, 0.0702], ["C", 0.6667, 1.0, 0.0702], ["C", 0.8333, 0.3333, 0.0702], ["C", 0.0, 0.6667, 0.0702], ["C", 0.0, 0.1667, 0.0702], ["Si", 0.1667, 0.5, 0.1124], ["Si", 0.3333, 0.8333, 0.1124], ["Si", 0.1667, 1.0, 0.1124], ["Si", 0.3333, 0.3333, 0.1124], ["Si", 0.5, 0.6667, 0.1124], ["Si", 0.5, 0.1667, 0.1124], ["Si", 0.6667, 0.5, 0.1124], ["Si", 0.8333, 0.8333, 0.1124], ["Si", 0.6667, 1.0, 0.1124], ["Si", 0.8333, 0.3333, 0.1124], ["Si", 0.0, 0.6667, 0.1124], ["Si", 0.0, 0.1667, 0.1124], ["C", 0.1667, 0.6667, 0.1265], ["C", 0.3333, 0.0, 0.1265], ["C", 0.1667, 0.1667, 0.1265], ["C", 0.3333, 0.5, 0.1265], ["C", 0.5, 0.8333, 0.1265], ["C", 0.5, 0.3333, 0.1265], ["C", 0.6667, 0.6667, 0.1265], ["C", 0.8333, 0.0, 0.1265], ["C", 0.6667, 0.1667, 0.1265], ["C", 0.8333, 0.5, 0.1265], ["C", 0.0, 0.8333, 0.1265], ["C", 0.0, 0.3333, 0.1265], ["Si", 0.1667, 0.6667, 0.1687], ["Si", 0.3333, 0.0, 0.1687], ["Si", 0.1667, 0.1667, 0.1687], ["Si", 0.3333, 0.5, 0.1687], ["Si", 0.5, 0.8333, 0.1687], ["Si", 0.5, 0.3333, 0.1687], ["Si", 0.6667, 0.6667, 0.1687], ["Si", 0.8333, 0.0, 0.1687], ["Si", 0.6667, 0.1667, 0.1687], ["Si", 0.8333, 0.5, 0.1687], ["Si", 0.0, 0.8333, 0.1687], ["Si", 0.0, 0.3333, 0.1687], ["C", 1.0, 0.5, 0.1826], ["C", 0.1667, 0.8333, 0.1826], ["C", 0.0, 0.0, 0.1826], ["C", 0.1667, 0.3333, 0.1826], ["C", 0.3333, 0.6667, 0.1826], ["C", 0.3333, 0.1667, 0.1826], ["C", 0.5, 0.5, 0.1826], ["C", 0.6667, 0.8333, 0.1826], ["C", 0.5, 1.0, 0.1826], ["C", 0.6667, 0.3333, 0.1826], ["C", 0.8333, 0.6667, 0.1826], ["C", 0.8333, 0.1667, 0.1826], ["Si", 1.0, 0.5, 0.2249], ["Si", 0.1667, 0.8333, 0.2249], ["Si", 0.0, 0.0, 0.2249], ["Si", 0.1667, 0.3333, 0.2249], ["Si", 0.3333, 0.6667, 0.2249], ["Si", 0.3333, 0.1667, 0.2249], ["Si", 0.5, 0.5, 0.2249], ["Si", 0.6667, 0.8333, 0.2249], ["Si", 0.5, 1.0, 0.2249], ["Si", 0.6667, 0.3333, 0.2249], ["Si", 0.8333, 0.6667, 0.2249], ["Si", 0.8333, 0.1667, 0.2249], ["C", 0.1667, 0.6667, 0.239], ["C", 0.3333, 0.0, 0.239], ["C", 0.1667, 0.1667, 0.239], ["C", 0.3333, 0.5, 0.239], ["C", 0.5, 0.8333, 0.239], ["C", 0.5, 0.3333, 0.239], ["C", 0.6667, 0.6667, 0.239], ["C", 0.8333, 0.0, 0.239], ["C", 0.6667, 0.1667, 0.239], ["C", 0.8333, 0.5, 0.239], ["C", 0.0, 0.8333, 0.239], ["C", 0.0, 0.3333, 0.239], ["H", 0.1667, 0.6667, 0.2629], ["H", 0.3333, 0.0, 0.2629], ["H", 0.1667, 0.1667, 0.2629], ["H", 0.3333, 0.5, 0.2629], ["H", 0.5, 0.8333, 0.2629], ["H", 0.5, 0.3333, 0.2629], ["H", 0.6667, 0.6667, 0.2629], ["H", 0.8333, 0.0, 0.2629], ["H", 0.6667, 0.1667, 0.2629], ["H", 0.8333, 0.5, 0.2629], ["H", 0.0, 0.8333, 0.2629], ["H", 0.0, 0.3333, 0.2629], ["O", 0.9201, 0.9521, 0.7082], ["O", 0.699, 0.1487, 0.9038], ["Y", 0.5525, 0.8889, 0.8103], ["Y", 0.8028, 0.8785, 0.7497], ["O", 0.4429, 0.9163, 0.7143], ["Y", 0.9375, 0.6097, 0.8675], ["O", 0.3387, 0.1975, 0.964], ["O", 0.7461, 0.4097, 0.7684], ["O", 0.5415, 0.4873, 0.8014], ["O", 0.1196, 0.7703, 0.8991], ["O", 0.8025, 0.9211, 0.8083], ["Y", 0.4239, 0.1198, 0.6853], ["O", 0.3745, 0.489, 0.7561], ["O", 0.8372, 0.1637, 0.6497], ["Y", 0.1602, 0.0685, 0.7448], ["O", 0.8227, 0.1586, 0.9614], ["O", 0.6684, 0.8364, 0.6497], ["O", 0.6683, 0.3547, 0.6499], ["O", 0.3783, 0.6706, 0.7975], ["O", 0.6099, 0.8958, 0.7597], ["Y", 0.5627, 0.0844, 0.7498], ["Y", 0.7011, 0.6705, 0.9336], ["O", 0.9974, 0.4917, 0.9618], ["Y", 0.371, 0.734, 0.7476], ["Y", 0.2423, 0.0108, 0.9371], ["O", 0.4946, 0.3709, 0.7027], ["O", 0.9592, 0.622, 0.8098], ["O", 0.2104, 0.9807, 0.7066], ["Y", 0.2109, 0.1204, 0.8659], ["O", 0.1246, 0.5844, 0.7568], ["Y", 0.3265, 0.3918, 0.9341], ["O", 0.4501, 0.9712, 0.8446], ["O", 0.5163, 0.5188, 0.649], ["O", 0.4821, 0.998, 0.9621], ["O", 0.8405, 0.6824, 0.6478], ["Y", 0.3377, 0.4182, 0.6809], ["Y", 0.1238, 0.3682, 0.7435], ["O", 0.9841, 0.4829, 0.6466], ["O", 0.2328, 0.5009, 0.9042], ["O", 0.6311, 0.1578, 0.803], ["Y", 0.9998, 0.1484, 0.68], ["O", 0.378, 0.9097, 0.7808], ["Y", 0.5762, 0.4966, 0.85], ["Ti", 0.7689, 0.3527, 0.8064], ["O", 0.0109, 0.365, 0.7018], ["O", 0.7209, 0.6338, 0.7323], ["Y", 0.0178, 0.8473, 0.6792], ["Y", 0.9683, 0.1076, 0.9341], ["Y", 0.1835, 0.6513, 0.9338], ["Y", 0.9922, 0.1595, 0.8075], ["Y", 0.5704, 0.1727, 0.869], ["O", 0.408, 0.1757, 0.76], ["Y", 0.4952, 0.8273, 0.6743], ["Y", 0.591, 0.9396, 0.9304], ["Y", 0.7814, 0.8897, 0.8629], ["O", 0.3559, 0.044, 0.8934], ["Y", 0.1308, 0.5676, 0.808], ["O", 0.0242, 0.9925, 0.9633], ["Y", 0.813, 0.3143, 0.6779], ["O", 0.6627, 0.8262, 0.9628], ["O", 0.3311, 0.6102, 0.704], ["O", 0.3419, 0.6584, 0.9628], ["O", 0.8167, 0.7119, 0.8534], ["O", 0.1607, 0.3273, 0.6486], ["O", 0.9287, 0.3398, 0.812], ["O", 0.841, 0.666, 0.9642], ["O", 0.4951, 0.0066, 0.6503], ["O", 0.5072, 0.5594, 0.8965], ["Ti", 0.2821, 0.8489, 0.8716], ["O", 0.7276, 0.3967, 0.8444], ["O", 0.9799, 0.1332, 0.7587], ["O", 0.1625, 0.8093, 0.6498], ["O", 0.7872, 0.9058, 0.9109], ["O", 0.1874, 0.2477, 0.7129], ["O", 0.6512, 0.3293, 0.9647], ["O", 0.1714, 0.8182, 0.9636], ["O", 0.1415, 0.312, 0.9628], ["O", 0.0113, 0.0029, 0.6477], ["O", 0.5148, 0.5116, 0.9627], ["O", 0.1804, 0.1677, 0.9117], ["Y", 0.6913, 0.5434, 0.6812], ["Y", 0.3628, 0.0737, 0.8066], ["O", 0.7906, 0.5035, 0.9033], ["O", 0.3343, 0.1842, 0.6495], ["O", 0.204, 0.6618, 0.8537], ["O", 0.5524, 0.7691, 0.8526], ["Y", 0.5435, 0.4201, 0.7509], ["Ti", 0.3795, 0.6134, 0.8767], ["Ti", 0.3733, 0.4975, 0.7985], ["O", 0.3211, 0.6593, 0.6477], ["O", 0.394, 0.7936, 0.8994], ["O", 0.9957, 0.0775, 0.8536], ["O", 0.9831, 0.8376, 0.7639], ["Y", 0.7985, 0.3471, 0.9348], ["O", 0.1711, 0.9091, 0.8446], ["O", 0.1747, 0.3788, 0.7959], ["O", 0.4292, 0.2495, 0.8475], ["Y", 0.9804, 0.8436, 0.813], ["Y", 0.9249, 0.617, 0.7498], ["Y", 0.1351, 0.602, 0.6801], ["O", 0.155, 0.0759, 0.8004], ["O", 0.6428, 0.2141, 0.7101], ["O", 0.94, 0.6116, 0.7003], ["O", 0.3569, 0.4889, 0.8444]]}, "definitions": "The barrier for holes is the channel's valence edge less the insulator's, and that for electrons is the insulator's conduction edge less the channel's. By our own rule, the glass's valence edge passes over one filled level for every 20 anions, which in oxides usually puts it 0.2 to 0.7 eV under the highest, and with nitrogen can put it further. Its conduction edge passes over up to as many empty levels that are spread over fewer than ten atoms.", "notes_on_the_results": {"caveats": ["Half or more of this design's stacks partly crystallised, so its mean barriers aren't those of a wholly amorphous insulator."]}, "run_times": ["r²SCAN and HSE06 on the channel's crystal (8 atoms): 8 s on 16 vCPUs (Intel Xeon).", "melt, quench and vibrations of the glass with PET-MAD, 6 runs (102 atoms): 833 to 969 s each on 4 vCPUs (Intel Xeon).", "r²SCAN relaxation of the glass in the DFT code, 6 runs (102 atoms): 126 to 508 s each on 16 vCPUs (AMD EPYC, Intel Xeon).", "levels of the glass in the DFT code, once with HSE06 and twice with dielectric-dependent PBE0, 6 runs (102 atoms): 222 to 388 s each on 16 vCPUs (AMD EPYC, Intel Xeon).", "melt and quench of the insulator on the channel with PET-MAD, 10 runs (272 atoms): 815 to 1,704 s each on 16 vCPUs (AMD EPYC, Intel Xeon).", "r²SCAN relaxation of the stack in the DFT code, 10 runs (368 atoms): 173 to 421 s each on 16 vCPUs (AMD EPYC, Intel Xeon)."]}